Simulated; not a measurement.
{"formula": "Ba2Au", "space_group": "Pbca", "property": "Bader charges", "method": {"name": "r²SCAN, with Bader's analysis of the density", "program": "our DFT code", "known_error": "In our tests on over 100 crystals, our DFT code's and VASP's mean charges of an element differed by 0.01 e in the median, and by about 0.3 e at most, in perchlorates, where our DFT code's match a calculation with all the electrons."}, "notes": ["Sites are numbered by element in the order of the structure's list, and are given only where an element's atoms differ by 0.05 e or more.", "A Bader charge is not an oxidation state: in a salt it's usually smaller, and in an alloy it also counts how the atoms share the space.", "Our own script averages the atoms' charges, and gives any maximum of the density on a bond between two like atoms of a non-metal or metalloid to those atoms.", "Electrons between the atoms, as in an electride, count as an atom's unless the density has a maximum there.", "The values leave out spin–orbit coupling."], "caution": "The crystal's structure or ground state is in some doubt; see the notes after the results.", "structure": {"cell": {"a": 8.063, "b": 15.909, "c": 8.293}, "sites": [["Ba", "8c", 0.0838, 0.2168, 0.2367], ["Ba", "8c", 0.2261, 0.041, 0.6251], ["Au", "8c", 0.1445, 0.6454, 0.9524]], "relaxed_in": "r²SCAN", "starting_structure": "a guess, made by putting other elements into another crystal's structure, and relaxing or resizing it with learned potentials"}, "values": {"mean_charges_e": {"Ba": 0.93, "Au": -1.87}, "charges_of_unlike_sites_e": {"Ba1": 0.98, "Ba2": 0.88}, "mean_basin_volumes_Å3": {"Ba": 39.9, "Au": 53.1}}, "ground_state": {"method": "r²SCAN", "program": "our DFT code", "energy_above_hull_meV_per_atom": 8, "magnetic_order": "ferromagnetic", "kind_of_order_is_decided_in_this_method": false}, "notes_on_the_results": {"notes": ["The remaining notes are on the crystal's structure and ground state.", "The crystal lies 8 meV per atom above another structure of this formula, one from Alexandria in space group Fd-3m.", "The magnetic order is undecided, since a rougher run with opposed spins, which are slight within the atomic spheres, ended near or below parallel spins and wasn't followed up. DFT often gives a metal weak moments that the real one lacks, so this one's may not be real."]}, "run_times": {"this_property": ["Our DFT code, r²SCAN single point with Bader charges (24 atoms, 90 k-points, spin-polarised): 8.3 min on 16 vCPUs (Intel Xeon)."]}}